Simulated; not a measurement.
{"formula": "GaAl2N3", "space_group": "Cm", "property": "band gap", "method": {"name": "HSE06, without phonons or spin–orbit coupling, but for the values that name the coupling", "program": "dft"}, "structure": {"cell": {"a": 11.475, "b": 3.131, "c": 7.413, "beta": 104.81}, "sites": [["Ga", "2a", 0, 0, 0], ["Ga", "2a", 0.3325, 0, 0.6641], ["Al", "2a", 0.0556, 0, 0.6086], ["Al", "2a", 0.3866, 0, 0.2773], ["Al", "2a", 0.6655, 0, 0.3324], ["Al", "2a", 0.7208, 0, 0.945], ["N", "2a", 0.1282, 0, 0.8691], ["N", "2a", 0.1784, 0, 0.4784], ["N", "2a", 0.4621, 0, 0.5367], ["N", "2a", 0.5144, 0, 0.1574], ["N", "2a", 0.7913, 0, 0.2067], ["N", "2a", 0.8451, 0, 0.8202]], "relaxed_in": "r²SCAN", "starting_structure": "a calculated one from the Materials Project"}, "values": {"band_gap_eV": 4.69, "gap_type": "direct", "valence_top_at": "Γ", "conduction_bottom_at": "Γ", "least_direct_gap_eV": 4.69, "band_gap_with_spin_orbit_eV": 4.68}, "measured": ["Measured on Al2GaN3 (alloy, P63mc): band gap 4.87 eV (film, optical transmittance and reflectance)."], "ground_state": {"method": "r²SCAN", "program": "dft", "energy_above_hull_meV_per_atom": 6, "band_gap_eV": 3.89, "magnetic_order": "none"}, "notes_on_the_results": {"notes": ["The gap with spin–orbit coupling is HSE06's, less the 0.01 eV that the coupling takes from the gap in r²SCAN on this structure."], "on_the_method": {"known_error": "In our tests on crystals other than halides to which it gave 4 to 6 eV, HSE06 missed 14 measured band gaps by 0.4 eV on average, nearly always too narrow, and 28 edges of absorption by as much, either way."}}, "run_times": {"this_property": ["HSE06 single point (12 atoms, 48 k-points): 12 s on 16 vCPUs (AMD EPYC).", "r²SCAN+SOC single point with band energies (12 atoms, 81 k-points, with a search for the band edges): 1.9 min on 16 vCPUs (AMD EPYC).", "Together these used 33 vCPU-minutes.", "Of these, the runs added for a study of the band edges with spin–orbit coupling used 30 vCPU-minutes."]}}